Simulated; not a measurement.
{"formula": "IrS2", "space_group": "Pnma", "property": "band gap under pressure", "method": {"name": "r²SCAN, from cells of slightly less and more volume with the shape and atoms relaxed, at 0 K", "program": "dft", "known_error": "In our tests of r²SCAN on nine mostly stiff crystals without moments, the gap's dE/d ln V was on average 1.0 eV from the measured one and its dE/dP 7 meV per GPa, though a soft crystal's error per GPa can be many times that."}, "notes": ["The slopes leave out spin–orbit coupling, which can change them."], "caution": "The crystal's structure or ground state is in some doubt; see the notes after the results.", "structure": {"cell": {"a": 19.949, "b": 3.58, "c": 5.655}, "sites": [["Ir", "4c", 0.0773, 0.25, 0.0733], ["Ir", "4c", 0.3038, 0.25, 0.0588], ["S", "4c", 0.1237, 0.25, 0.4531], ["S", "4c", 0.2633, 0.25, 0.6792], ["S", "4c", 0.3591, 0.25, 0.4366], ["S", "4c", 0.4914, 0.25, 0.723]], "relaxed_in": "r²SCAN", "starting_structure": "a measured one from the Crystallography Open Database"}, "values": {"gap_slope_with_pressure_meV_per_GPa": 11.3, "gap_slope_with_log_volume_eV": -1.54, "least_direct_gap_slope_with_log_volume_eV": -1.59, "hydrostatic_bulk_modulus_GPa": 137}, "ground_state": {"method": "r²SCAN", "program": "dft", "energy_above_hull_meV_per_atom": 0, "band_gap_eV": 0.63, "band_gap_with_spin_orbit_eV": 0.63, "magnetic_order": "none"}, "notes_on_the_results": {"notes": ["With 2% less and more volume (steps of 0.02 in ln V), and the shape and atoms relaxed, the pressure changes by +2.89 and −2.59 GPa, which is a bulk modulus of 137 GPa. Each 1% of volume changes a by 0.40%, b by 0.25% and c by 0.35%.", "The r²SCAN gap changes by +29 meV when squeezed and by −32 meV when stretched, so dE/d ln V is −1.54 eV and dE/dP is 11.3 meV per GPa.", "The least direct gap changes by +30 meV when squeezed and by −33 meV when stretched, so its dE/d ln V is −1.59 eV and its dE/dP is 11.6 meV per GPa.", "The remaining notes are on the crystal's structure and ground state.", "Only estimates put some other structures of this formula higher, so one may still be lower. They rest partly on stored DFT results in the DFT code's r²SCAN, and partly on a structure that a learned potential relaxed, and DFT didn't.", "At its size, the gap in r²SCAN is typically 20 to 40% too narrow, by our tests, and can be under half the real one."]}, "run_times": {"this_property": ["r²SCAN relaxation in a fixed cell, 6 runs (24 atoms, 96 k-points): from 23 s (3 steps) to 47 s (6 steps) on 16 vCPUs (AMD EPYC), summing to 3.5 min.", "r²SCAN single point with band energies, 3 runs (24 atoms, bands at 36 k-points): from 13 s (56 k-points) to 15 s (60 k-points) on 16 vCPUs (AMD EPYC), summing to 42 s.", "Together these used 67 vCPU-minutes."]}}